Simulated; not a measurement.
{"formula": "YRh4Sn", "space_group": "F-43m", "property": "Bader charges", "method": {"name": "r²SCAN, with Bader's analysis of the density", "program": "our DFT code", "known_error": "In our tests on over 100 crystals, our DFT code's and VASP's mean charges of an element differed by 0.01 e in the median, and by about 0.3 e at most, in perchlorates, where our DFT code's match a calculation with all the electrons."}, "notes": ["A Bader charge is not an oxidation state: in a salt it's usually smaller, and in an alloy it also counts how the atoms share the space.", "Our own script averages the atoms' charges, and gives any maximum of the density on a bond between two like atoms of a non-metal or metalloid to those atoms.", "Electrons between the atoms, as in an electride, count as an atom's unless the density has a maximum there.", "The values leave out spin–orbit coupling."], "structure": {"cell": {"a": 7.417}, "sites": [["Y", "4a", 0, 0, 0], ["Rh", "16e", 0.6239, 0.6239, 0.6239], ["Sn", "4c", 0.25, 0.25, 0.25]], "relaxed_in": "r²SCAN", "starting_structure": "a calculated one from the Alexandria database"}, "values": {"mean_charges_e": {"Y": 1.7, "Rh": -0.53, "Sn": 0.4}, "mean_basin_volumes_Å3": {"Y": 13.9, "Rh": 17.1, "Sn": 19.5}}, "ground_state": {"method": "r²SCAN", "program": "our DFT code", "energy_above_hull_meV_per_atom": 92, "magnetic_order": "none"}, "run_times": {"this_property": ["Our DFT code, r²SCAN single point with Bader charges (6 atoms, 1,024 k-points): 14 s on 4 vCPUs (AMD EPYC)."]}}